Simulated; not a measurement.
{"formula": "VOBr2", "space_group": "Immm", "property": "magnetocrystalline anisotropy and orbital moments", "method": {"name": "r²SCAN with spin–orbit coupling", "program": "dft", "known_error": "Our tests hardly cover such a crystal, and so don't give its error."}, "notes": ["These values belong to the calculated collinear order, which may well not be the real one, and another order would have others.", "The finest k-mesh has 576 points, with a smearing of 0.05 eV.", "The anisotropy is for 0 K, and includes the dipolar energy.", "The remaining notes are on the crystal's structure and ground state.", "A real form can lie above another if it is made at high pressure or temperature. DFT can also misrank two forms, as r²SCAN puts rutile above anatase, and hcp Co above bcc.", "In our tests on five chlorides and bromides, the gap in r²SCAN with a U was up to 1.5 eV too narrow.", "r²SCAN+U+rVV10 can choose the wrong magnetic order, or give one to a crystal that really has none.", "A U can give moments to a compound with one d electron that really has none, as it does the metal SrVO₃, and VO₂, whose ions really pair."], "caution": "Some of these results are doubtful; see the notes after them.", "values": {"spin_magnetisation_T": 0.14}, "structure": {"cell": {"a": 3.587, "b": 3.651, "c": 12.743}, "sites": [["V", "2a", 0, 0, 0], ["O", "2b", 0, 0.5, 0.5], ["Br", "4j", 0.5, 0, 0.3606]], "relaxed_in": "r²SCAN+U+rVV10 (U = 1 eV on V)", "starting_structure": "a calculated one from the Materials Project"}, "ground_state": {"method": "r²SCAN+U+rVV10", "program": "dft", "energy_above_hull_meV_per_atom": 26, "magnetic_order": "ferromagnetic", "kind_of_order_is_decided_in_this_method": false}, "notes_on_the_results": {"notes": ["These values may be far off, even in sign, since it is an insulator whose V has 1 of one spin's d orbitals, and none of the other's, over 80% full.", "The anisotropy is from self-consistent runs with spin–orbit coupling, since second variation fails for it. In r²SCAN, without the coupling, the spin moments within atomic spheres are V 0.83, O −0.12 μB. This calculation leaves out the U, so its moments and gap differ from the ground state's. Without spin–orbit coupling, and on a rough k-mesh, the gap is about 0.3 eV. With the coupling, the narrowest in the self-consistent runs is 0.15 eV.", "The easiest direction comes out as b. Spins along c cost 0.0099 meV per magnetic atom more, and along a, the hardest, 0.2244. The barrier between the first two is K = 0.019 MJ/m³. K is less than semilocal functionals usually miss by in an insulator, so which direction is easier isn't settled.", "No orbital moments are given, since they come from second variation, which fails for this crystal.", "The anisotropy field 2|K|/M would be 0.342 T and the hardness 1.11, but no field, magnetic hardness or energy product is given as a value, since K's sign isn't settled.", "The remaining notes are on the crystal's structure and ground state.", "The crystal lies 26 meV per atom above another structure of this formula, one built by analogy with a form of NbOBr₂, in space group Imm2.", "The magnetic order is undecided, since the lowest states are too close to rank with confidence."]}, "run_times": {"this_property": ["r²SCAN single point with force-theorem magnetic anisotropy, stopped by an error (4 atoms, 243 k-points, spin-polarised): 11 s on 16 vCPUs (AMD EPYC).", "r²SCAN single point (4 atoms, 243 k-points, spin-polarised): 15 s on 4 vCPUs (AMD EPYC).", "pymatgen, Ewald sums of magnetic dipoles: 1 s on 4 vCPUs (AMD EPYC).", "r²SCAN+SOC single point, 3 runs (4 atoms, 243 k-points): 25 to 27 s each on 4 vCPUs (AMD EPYC), summing to 78 s.", "r²SCAN+SOC single point, 3 runs (4 atoms, 576 k-points): 17 to 18 s each on 16 vCPUs (AMD EPYC), summing to 52 s.", "Together these used 23 vCPU-minutes."]}}